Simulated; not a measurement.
{"formula": "MgPd7As2", "space_group": "I4/mmm", "property": "optical response and colour of a metal", "method": {"name": "r²SCAN", "program": "dft", "known_error": "In our tests on 21 metals, its reflectance near 633 nm missed the measured one by 4 percentage points in the median, but by 19 to 28 in copper, TiN and AuAl₂, and in an earlier test by 38 in VN."}, "notes": ["The spectrum is that of independent particles, without local fields or spin–orbit coupling. The free electrons' damping isn't calculated, but taken as 0.1 eV. The transitions between bands are smeared by 0.1 eV, and their lifetimes, which would smooth peaks and dips, are left out.", "A reflectance is a flat surface's at normal incidence, and the colour is that of its mirror reflection in daylight. They and ε are means over polarisations. The film is free-standing and has that mean ε, and the sunlight is AM1.5G. The sphere is far smaller than the wavelength, and a value for a range is a mean over photon energy.", "The lowest plasmon is taken as the first energy at which ε₁ rises through zero with an ε₂ under 2, or under 5 if that zero is sharp."], "values": {"unscreened_plasma_energy_of_free_electrons_eV": 4.2, "least_unscreened_plasma_energy_over_polarisations_eV": 4.07, "polarisation_of_plasmon_and_onset": "none, as they are those of the mean ε", "lowest_plasmon_eV": null, "interband_onset_eV": null, "reflectance_percent": {"450 nm": 53, "550 nm": 55, "633 nm": 61, "650 nm": 62}, "permittivity_at_633_nm": {"ε1": -7.2, "ε2": 20}, "interband_ε2": {"0.5 eV": 60, "0.75 eV": 40, "1 eV": 36, "1.25 eV": 28, "1.5 eV": 26, "2 eV": 18, "3 eV": 12, "5 eV": 5.2}, "plasmonic_quality_−ε1/ε2_at_633_nm": 0.37, "colour_CIELAB": {"L*": 80, "a*": 3, "b*": 3, "C*": 5}, "sunlight_absorbed_by_an_opaque_piece_percent": 39, "daylight_through_a_10_nm_film_percent": 27, "width_of_hyperbolic_range_eV": 0.0, "absorption_of_a_small_sphere_in_water_um2_per_um3": {"400 to 700 nm": 18, "700 to 1350 nm": 5.0}, "mean_interband_ε2_from_800_to_2500_nm": 37}, "structure": {"cell": {"a": 4.004, "c": 20.066}, "sites": [["Mg", "2a", 0, 0, 0], ["Pd", "2b", 0, 0, 0.5], ["Pd", "4d", 0, 0.5, 0.25], ["Pd", "8g", 0, 0.5, 0.0986], ["As", "4e", 0, 0, 0.3302]], "relaxed_in": "r²SCAN", "starting_structure": "a calculated one from the Alexandria database"}, "ground_state": {"method": "r²SCAN", "program": "dft", "energy_above_hull_meV_per_atom": 13, "magnetic_order": "none"}, "notes_on_the_results": {"notes": ["The free electrons' plasma energy is 4.20 eV (4.1 across c and 4.4 along c). The mean ε₁ first rises through zero at 6.10 eV, but with an ε₂ of 4.0 that is too damped to count as a plasmon. With such a loss a zero counts only if its width is under a fifth of its energy, and this one's width is 4.52 eV. The mean ε has no plasmon up to 24 eV.", "The mean ε₂ of the transitions between bands is already over 1 at 0.3 eV, the lowest energy that is looked at, so no onset is given.", "At 633 nm, depending on the polarisation, it reflects 59% across c and 66% along c, a contrast of 7 points.", "The absorption of a small sphere of it in water has no strong, clear peak between 0.5 and 5 eV, but rises to 85 μm² per μm³ by 5 eV. The sphere's plasmon needs ε₁ near −3.5 and a small ε₂.", "From 5.94 eV to 6.46 eV, ε₁ is negative for one polarisation and positive for another, and that is the widest of several such stretches. But to count as hyperbolic it has to be larger in size than ε₂ in both, and no such range is 0.05 eV wide. Within that stretch it comes nearest at 6.15 eV, where ε is 0.33 + 3.9i across c and −0.36 + 4.1i along c."]}, "run_times": {"this_property": ["r²SCAN single point with independent-particle optics (10 atoms, 512 k-points, 168 bands, k·p interpolation between the k-points): 2.4 min on 4 vCPUs (AMD EPYC)."]}}